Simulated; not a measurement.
{"formula": "Li2BiPuO6", "space_group": "R-3", "property": "relaxed structure and formation energy", "method": {"name": "r²SCAN+U (U = 1 eV on Pu)", "program": "dft", "known_error": "On 18 oxides and halides of Np and Pu in our tests, each left out of the fit of its elements' energies, it missed measured formation enthalpies by 0.04 eV per atom on average, but, partly against estimated enthalpies, it put some halides 0.05 to 0.27 too low."}, "notes": ["A learned potential took the relaxation's first steps, and DFT finished it. No distortion of lower symmetry was looked for, except any that an order of spins or orbitals brings, so the crystal may be unstable against one.", "The values with spin–orbit coupling rest on a further run, with no atom moved and the spins started along c. All the others leave it out. Without spin–orbit coupling, the formation energy of a compound of Pb or Bi is probably too low.", "The hull is built from a list of measured and predicted phases of these elements, in the same method. Most of those were relaxed by a learned potential and then loosely by DFT, which in a few left the potential's cell as it was.", "The energies of the metals with a U, and of O₂, F₂ and Cl₂, each have a shift that is fitted to measured formation enthalpies.", "The density takes Pu's mass number as 244.", "The formation energy is relative to bcc Li, rhombohedral Bi, Pu's fitted energy and O₂'s fitted energy.", "Our list of phases has no other structure of this formula, so none was compared.", "The moments on plutonium are the spins alone, without the orbital moment, which opposes the spin and is usually as large or larger. The real moments on plutonium, and their order, may be quite different, or they may vanish.", "Plutonium has no stable isotope, so this crystal is radioactive.", "Its gap is called direct or indirect in the zone of the magnetic cell, which is twice as large as the crystal's primitive cell and folds its bands.", "The formation energy isn't corrected for spin–orbit coupling.", "In our tests on NpO₂ and PuO₂, the gap in r²SCAN+U was 0.9 to 1.4 eV too narrow (against the measured gaps in McCleskey et al., J. Appl. Phys. 113, 013515, 2013).", "With spin–orbit coupling a gap in r²SCAN+U is usually too narrow, so it needn't be nearer the real one than the gap without.", "r²SCAN+U can choose the wrong magnetic order, or give one to a crystal that really has none."], "caution": "Some of these results are doubtful; see the notes after them.", "values": {"formation_energy_eV_per_atom": -2.06, "energy_above_hull_meV_per_atom": 85, "band_gap_eV": 1.41, "gap_is_direct": true, "least_direct_gap_eV": 1.41, "density_g_per_cm3": 7.24, "volume_Å3_per_atom": 12.92, "magnetic_order": "antiferromagnetic", "kind_of_order_is_decided_in_this_method": true, "net_moment_μB_per_formula_unit": 0.0, "band_gap_with_spin_orbit_eV": 1.17, "dimensions_of_bonding": 3, "is_polar": false, "nearest_neighbours_Å": {"Li–O": 1.97, "Pu–O": 2.01, "Bi–O": 2.33}, "neighbours": {"Li": "6 O (3 at 1.97 and 3 at 2.43 Å) [LiO₆ octahedron, uneven bonds, angles 78 to 112°]", "Bi": "6 O at 2.33 Å [BiO₆ octahedron, angles 83 to 97°]", "Pu": "6 O at 2.01 Å [PuO₆ octahedron]", "O": "2 Li at 1.97 and 2.43 Å, 1 Pu at 2.01 Å and 1 Bi at 2.33 Å"}, "shortest_distances_of_other_pairs_Å": {"Li–Pu": 3.12, "Li–Bi": 3.17, "Li–Li": 3.26}, "lowest_mixture_of_other_formulas": [{"formula": "LiBiO3", "space_group": "Pccn", "share_of_atoms": 0.5, "formation_energy_eV_per_atom": -1.431, "structure_is_from": "the Materials Project"}, {"formula": "Li5PuO6", "space_group": "C2/m", "share_of_atoms": 0.24, "formation_energy_eV_per_atom": -2.348, "structure_is_from": "Alexandria"}, {"formula": "PuO2", "space_group": "Fm-3m", "share_of_atoms": 0.24, "formation_energy_eV_per_atom": -3.613, "structure_is_from": "the Materials Project"}, {"formula": "O2", "share_of_atoms": 0.02}], "energy_above_that_mixture_meV_per_atom": 85}, "structure": {"cell": {"a": 5.328, "c": 15.763}, "sites": [["Li", "6c", 0, 0, 0.2008], ["Bi", "3a", 0, 0, 0], ["Pu", "3b", 0, 0, 0.5], ["O", "18f", 0.0134, 0.361, 0.2374]], "relaxed_in": "r²SCAN+U (U = 1 eV on Pu)", "before_relaxation": {"source": "a calculated one from the Alexandria database", "space_group": "R-3", "cell": {"a": 5.397, "c": 15.908}, "sites": [["Li", "6c", 0, 0, 0.2001], ["Bi", "3a", 0, 0, 0], ["Pu", "3b", 0, 0, 0.5], ["O", "18f", 0.0133, 0.3646, 0.2373]]}}, "notes_on_the_results": {"notes": ["Through its 6 O, Li shares a face with 1 Bi, edges with 3 Li and 3 Pu, and corners with 3 Bi. Through its 6 O, Bi shares faces with 2 Li, and corners with 6 Li and 6 Pu. Through its 6 O, Pu shares edges with 6 Li, and corners with 6 Bi.", "Occupations of the f shells' natural orbitals, out of 1 for each spin, with U = 1 eV on Pu: Pu, majority 0.99, 0.52 × 3, 0.22 × 3 and minority 0.35 × 3, 0.19 × 3, 0.00. These 5f orbitals are found without spin–orbit coupling, which would mix them, so the real states are combinations of them.", "The electrons with a U may settle in several states, and this is the lowest that a search found in this cell.", "Spin–orbit coupling changes the gap by at most a third, and on average narrows the direct gaps by under a third of the least one, so the bands are taken not to be inverted by it."]}, "run_times": {"relaxation_and_ground_state": ["The learned potential PET-OMat, first guess at the structure, which DFT may not use (10 atoms): 8 s on 4 vCPUs (Intel Xeon).", "r²SCAN+U single point, 10 runs: from 11 s (10 atoms, 81 k-points, light settings) to 27 s (20 atoms, 49 k-points, spin-polarised, light settings) on 4 vCPUs, summing to 3.3 min.", "r²SCAN+U single point, 6 runs (spin-polarised): from 12 s (10 atoms, 81 k-points) to 28 s (20 atoms, 196 k-points) on 16 vCPUs (Intel Xeon), summing to 2.2 min.", "r²SCAN+U search for the lowest filling of the orbitals, 2 runs (spin-polarised, light settings): 27 s (20 atoms, 16 k-points) and 83 s (10 atoms, 25 k-points) on 4 vCPUs (Intel Xeon).", "r²SCAN+U relaxation (10 atoms, 81 k-points, spin-polarised, 5 steps): 23 s on 16 vCPUs (Intel Xeon).", "r²SCAN+U single point with band energies, 2 runs (20 atoms, 196 k-points, spin-polarised): 34 s (bands at 18 k-points) and 53 s (bands at 46 k-points) on 16 vCPUs (Intel Xeon).", "r²SCAN+U single point with band energies (20 atoms, 32 k-points, bands at 8 k-points, spin-polarised): 33 s on 4 vCPUs (Intel Xeon).", "r²SCAN+U+SOC single point with band energies, 2 runs (20 atoms, 32 k-points): 78 s (bands at 8 k-points) and 11 min (with a search for the band edges over many further k-points) on 16 vCPUs (Intel Xeon).", "Together these used 4.7 vCPU-hours."]}}